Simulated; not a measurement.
{"formula": "Lu4Rh7Ge6", "space_group": "Im-3m", "property": "Bader charges", "method": {"name": "r²SCAN, with Bader's analysis of the density", "program": "our DFT code", "known_error": "In our tests on over 100 crystals, our DFT code's and VASP's mean charges of an element differed by 0.01 e in the median, and by about 0.3 e at most, in perchlorates, where our DFT code's match a calculation with all the electrons."}, "notes": ["Sites are numbered by element in the order of the structure's list, and are given only where an element's atoms differ by 0.05 e or more.", "A Bader charge is not an oxidation state: in a salt it's usually smaller, and in an alloy it also counts how the atoms share the space.", "Our own script averages the atoms' charges, and gives any maximum of the density on a bond between two like atoms of a non-metal or metalloid to those atoms.", "Electrons between the atoms, as in an electride, count as an atom's unless the density has a maximum there."], "structure": {"cell": {"a": 8.258}, "sites": [["Lu", "8c", 0.25, 0.25, 0.25], ["Rh", "2a", 0, 0, 0], ["Rh", "12d", 0.25, 0, 0.5], ["Ge", "12e", 0.319, 0, 0]], "relaxed_in": "r²SCAN", "starting_structure": "a measured one from the Crystallography Open Database"}, "values": {"mean_charges_e": {"Lu": 1.73, "Rh": -0.78, "Ge": -0.25}, "charges_of_unlike_sites_e": {"Rh1": -0.62, "Rh2": -0.81}, "mean_basin_volumes_Å3": {"Lu": 13.3, "Rh": 18.1, "Ge": 16.9}}, "ground_state": {"method": "r²SCAN", "program": "our DFT code", "energy_above_hull_meV_per_atom": 0, "magnetic_order": "none"}, "run_times": {"this_property": ["Our DFT code, r²SCAN single point with Bader charges (17 atoms, 7×7×7 k-mesh): 40 s on 4 vCPUs (AMD EPYC)."]}}